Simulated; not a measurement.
{"formula": "InP", "space_group": "P6_3mc", "property": "spontaneous polarisation and its reversal", "method": {"name": "r²SCAN+rVV10, with a search for a non-polar structure from which the Berry phase could be followed, at 0 K", "program": "The DFT code, with our own scripts for that search"}, "notes": ["The reference was relaxed with its symmetry held, and is given with its own axes, origin and order of sites.", "The remaining notes are on the crystal's structure and ground state.", "The gap in r²SCAN+rVV10 is typically 20 to 30% too narrow, by our tests."], "caution": "Some of these results are doubtful; see the notes after them.", "structure": {"cell": {"a": 4.154, "c": 6.821}, "sites": [["In", "2b", "1/3", "2/3", 0], ["P", "2b", "1/3", "2/3", 0.3744]], "relaxed_in": "r²SCAN+rVV10", "starting_structure": "a calculated one from the Open Quantum Materials Database"}, "values": {"spontaneous_polarisation_μC_per_cm2": null, "switching_barrier_upper_bound_meV_per_atom": null, "polar_well_depth_upper_bound_meV_per_atom": null, "ideal_switching_field_upper_bound_MV_per_cm": null, "reference_energy_above_the_crystal_meV_per_atom": 265, "reference_structure": {"space_group": "P6_3/mmc", "cell": {"a": 4.391, "c": 5.909}, "sites": [["In", "2c", "1/3", "2/3", 0.25], ["P", "2d", "1/3", "2/3", 0.75]]}}, "ground_state": {"method": "r²SCAN+rVV10", "program": "dft", "energy_above_hull_meV_per_atom": 0, "magnetic_order": "none"}, "notes_on_the_results": {"notes": ["No polarisation or barrier is given. The reference is a non-polar structure halfway to the reversed crystal, but it has no gap, or one under 0.15 eV, in r²SCAN+rVV10 (whose gaps are usually too narrow). Routes that move the atoms far, as a large turn of a group does, or that shear the cell much, as sliding layers do, aren't tried.", "With no path to it, a reference this high says little of how firmly the crystal is polar, and no depth is given for the polar well."], "on_the_method": {"known_error": "In our tests on eight crystals a second program repeated the reference's energy within about 4 meV per atom, but those references all had sound paths to their crystals, and lay less than 200 meV per atom above them."}}, "run_times": {"this_property": ["r²SCAN+rVV10 relaxation, 2 runs (4 atoms): 23 s (567 k-points, 5 steps) and 44 s (144 k-points, 10 steps) on 4 vCPUs (AMD EPYC).", "r²SCAN+rVV10 relaxation (4 atoms, 2,475 k-points, 6 steps): 12 s on 16 vCPUs (AMD EPYC).", "Together these used 7.7 vCPU-minutes."]}}